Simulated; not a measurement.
{"formula": "HgCd4O5", "space_group": "C2/m", "property": "plasma frequency and Fermi velocity", "method": {"name": "r²SCAN", "program": "The DFT code and BoltzTraP2 26.3.1", "known_error": "In our tests on 28 metals, its plasma frequencies missed the measured ones by 13% in the median and were mostly too high, most of all in the magnets Fe and FeSn, at 1.7 and 2.6 times the measured."}, "notes": ["BoltzTraP2 interpolated the bands from 1180 irreducible k-points. The sums over the Fermi surface are at 300 K, without spin–orbit coupling. The plasma frequency is Drude's, unscreened. All electrons are taken to have one mean free path λ, which isn't calculated. Correlations that make electrons heavier are left out."], "caution": "Some of these results are doubtful; see the notes after them.", "values": {"plasma_frequency_eV": 0.91, "rms_fermi_velocity_1e5_m_per_s": 2.84, "resistivity_times_mean_free_path_1e-16_ohm_m2": 269, "lowest_plasma_frequency_eV": 0.9, "highest_plasma_frequency_eV": 0.94, "resistivity_times_mean_free_path_along_best_axis_1e-16_ohm_m2": 234, "resistivity_times_mean_free_path_along_worst_axis_1e-16_ohm_m2": 292}, "structure": {"cell": {"a": 11.124, "b": 3.349, "c": 8.218, "beta": 119.73}, "sites": [["Hg", "2a", 0, 0, 0], ["Cd", "4i", 0.2022, 0, 0.7983], ["Cd", "4i", 0.4023, 0, 0.6011], ["O", "2c", 0, 0, 0.5], ["O", "4i", 0.2018, 0, 0.3059], ["O", "4i", 0.3947, 0, 0.1059]], "relaxed_in": "r²SCAN", "starting_structure": "a calculated one from the Alexandria database"}, "ground_state": {"method": "r²SCAN", "program": "dft", "energy_above_hull_meV_per_atom": 47, "magnetic_order": "none"}, "notes_on_the_results": {"notes": ["The plasma frequency is 0.94 eV at 20° from the normal to the ab plane, 0.91 along b and 0.90 at 20° from a, with a root mean square of 0.91.", "The resistivity times λ is 234 × 10⁻¹⁶ Ω m² at 22° from the normal to the ab plane, 288 along b and 292 at 22° from a, with a harmonic mean of 269.", "In this method it has few carriers, whose number rests on a slight overlap of the bands, so these figures are only rough.", "The remaining notes are on the crystal's structure and ground state.", "The ground state's bands, in r²SCAN, touch or overlap only slightly, and that functional can close a real gap.", "Spin–orbit coupling takes the ground state's density of states at the Fermi level from 0.05 to 0.03 per eV per atom."]}, "run_times": {"this_property": ["r²SCAN single point with band energies, 5 runs (10 atoms, 400 k-points): from 8 s (bands at 184 k-points) to 23 s (bands at 1,180 k-points) on 16 vCPUs (AMD EPYC), summing to 65 s.", "BoltzTraP2, band interpolation and Boltzmann transport, 3 runs (10 atoms, 4 bands): from 4 s (184 irreducible k-points) to 7 s (1,180 irreducible k-points) on 4 vCPUs (AMD EPYC), summing to 15 s.", "Together these used 18 vCPU-minutes."]}}